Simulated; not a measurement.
{"formula": "Ta6Mo5Pd", "space_group": "Immm", "property": "relaxed structure and formation energy", "method": {"name": "r²SCAN", "program": "dft", "known_error": "On alloys and other crystals with few anions or none in our tests, it missed measured formation enthalpies by 0.05 eV per atom and volumes by 1.5% on average. Its competing phases and elements may have used any of our builds. Put on one zero, their energies agreed within 0.13 meV per atom in nine of ten, but about one magnetic run in fifty ended in another state."}, "notes": ["A learned potential took the relaxation's first steps, and DFT finished it. No distortion of lower symmetry was looked for, except any that an order of spins or orbitals brings, so the crystal may be unstable against one.", "The values with spin–orbit coupling rest on a further run, with no atom moved. All the others leave it out.", "The hull is built from a list of measured and predicted phases of these elements, in the same method. Most of those were relaxed by a learned potential and then loosely by DFT, which in a few left the potential's cell as it was.", "In our tests the cohesive energies of 22 transition metals missed by 0.4 eV per atom on average, and a compound carries its elements' errors in proportion.", "The states at the Fermi level are averaged over about 0.1 eV.", "A label such as Ta1 counts that element's sites, in the structure's order.", "The formation energy is relative to bcc Ta, bcc Mo and fcc Pd (ferromagnetic in r²SCAN, unlike the real metal; the moments lower that metal by about 10 meV per Pd atom).", "Our list of phases has no other structure of this formula, so none was compared."], "structure": {"cell": {"a": 4.55, "b": 6.424, "c": 13.623}, "sites": [["Ta", "4g", 0, 0.2414, 0], ["Ta", "8l", 0, 0.2542, 0.3306], ["Mo", "2b", 0, 0.5, 0.5], ["Mo", "4i", 0, 0, 0.1672], ["Mo", "4j", 0.5, 0, 0.3371], ["Pd", "2c", 0.5, 0.5, 0]], "relaxed_in": "r²SCAN", "before_relaxation": {"source": "a guess, made by putting other elements into another crystal's structure, and relaxing or resizing it with learned potentials", "space_group": "Immm", "cell": {"a": 4.558, "b": 6.418, "c": 13.67}, "sites": [["Ta", "4g", 0, 0.2424, 0], ["Ta", "8l", 0, 0.2528, 0.331], ["Mo", "2b", 0, 0.5, 0.5], ["Mo", "4i", 0, 0, 0.1665], ["Mo", "4j", 0.5, 0, 0.3369], ["Pd", "2c", 0.5, 0.5, 0]]}}, "values": {"formation_energy_eV_per_atom": -0.221, "energy_above_hull_meV_per_atom": 7, "cohesive_energy_eV_per_atom": 6.89, "band_gap_eV": 0.0, "states_at_fermi_level_per_eV_per_atom": 0.44, "unenhanced_sommerfeld_coefficient_mJ_per_K2_per_mol_of_atoms": 1.04, "density_g_per_cm3": 13.94, "volume_Å3_per_atom": 16.59, "magnetic_order": "none", "formation_energy_with_spin_orbit_eV_per_atom": -0.227, "band_gap_with_spin_orbit_eV": 0.0, "states_at_fermi_level_with_spin_orbit_per_eV_per_atom": 0.46, "dimensions_of_bonding": 3, "is_polar": false, "nearest_neighbours_Å": {"Ta–Mo": 2.75, "Ta–Pd": 2.82}, "neighbours": {"Ta1": "6 Mo (2 at 2.75, 2 at 2.76 and 2 at 2.77 Å), 2 Pd at 2.82 Å and 6 Ta (1 at 3.10, 4 at 3.24 and 1 at 3.32 Å)", "Ta2": "7 Mo at 2.76 to 2.80 Å, 1 Pd at 2.83 Å and 6 Ta (3 at 3.16, 2 at 3.24 and 1 at 3.27 Å)", "Mo1": "8 Ta (4 at 2.75 and 4 at 2.80 Å), 2 Pd at 3.21 Å and 4 Mo at 3.22 Å", "Mo2": "8 Ta (4 at 2.76 and 4 at 2.77 Å) and 6 Mo (2 at 3.21, 2 at 3.22 and 2 at 3.25 Å)", "Mo3": "8 Ta (2 at 2.77, 2 at 2.78 and 4 at 2.80 Å), 2 Pd at 3.18 Å and 4 Mo (2 at 3.21 and 2 at 3.25 Å)", "Pd": "8 Ta (4 at 2.82 and 4 at 2.83 Å) and 6 Mo (4 at 3.18 and 2 at 3.21 Å)"}, "lowest_mixture_of_other_formulas": [{"formula": "TaMo", "space_group": "Pm-3m", "share_of_atoms": 0.833, "formation_energy_eV_per_atom": -0.199, "structure_is_from": "OQMD"}, {"formula": "TaPd", "space_group": "P4/nmm", "share_of_atoms": 0.167, "formation_energy_eV_per_atom": -0.374, "structure_is_from": "the Materials Project"}], "energy_above_that_mixture_meV_per_atom": 7}, "notes_on_the_results": {"notes": ["The relaxed crystal is itself among the listed phases, one built by analogy with a form of Ta₆Mo₅Rh.", "No lower state came from starting with parallel or opposed spins."]}, "run_times": {"relaxation_and_ground_state": ["The learned potential PET-MAD, first guess at the structure, which DFT may not use (12 atoms): 9 s on 4 vCPUs (AMD EPYC).", "r²SCAN single point, 9 runs (12 atoms): from 10 s (160 k-points, light settings) to 33 s (160 k-points, spin-polarised, light settings) on 4 vCPUs (AMD EPYC), summing to 3.1 min.", "r²SCAN single point, 2 runs: 10 s (12 atoms, 480 k-points) and 14 s (24 atoms, 80 k-points, spin-polarised, light settings) on 16 vCPUs (AMD EPYC).", "r²SCAN relaxation, 2 runs (12 atoms): 9 s (192 k-points, 5 steps) and 12 s (480 k-points, 4 steps) on 16 vCPUs (AMD EPYC).", "r²SCAN single point with band energies (12 atoms, 240 k-points, bands at 193 k-points): 20 s on 16 vCPUs (AMD EPYC).", "r²SCAN single point with density of states (12 atoms, 135 k-points, 1,080-point k-mesh for the density of states): 13 s on 16 vCPUs (AMD EPYC).", "r²SCAN+SOC single point with density of states (12 atoms, 135 k-points, 1,080-point k-mesh for the density of states): 45 s on 16 vCPUs (AMD EPYC).", "Together these used 46 vCPU-minutes."]}}